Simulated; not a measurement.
{"title": "Next cycle's ligand exchange, on α-cristobalite SiO₂(101) with 4.9 single silanols per nm²: first SnCl₄ binds at O–H and loses Cl as HCl; then H₂O replaces the grafted group's Cl with OH, releasing HCl (three times); and in this step AlMe₃ monomer binds at the grafted group's O–H and loses Me as CH₄", "sort": "next cycle's ligand exchange", "process": "Steps of this sort occur in a precursor's half-cycle of atomic layer deposition. These molecules and this surface are one of many combinations that were calculated for comparison, and need not be a working process.", "equation": "Sn–O–H* + AlMe₃ → Sn–O–AlMe₂* + CH₄", "notation": "A star marks what is bound to the surface. The atoms before a grafted atom count the surface's hydrogens that its ligands have taken, and it may be bonded to more. Me is methyl. AlMe₃ arrives as a monomer. Such compounds can form dimers or chains, and the energies leave out what it takes to part those.", "surface": "α-cristobalite SiO₂(101) with 4.9 single silanols per nm², carrying the product of O–H* + SnCl₄ → O–SnCl₃* + HCl, and then of O–SnCl₃* + H₂O → O–SnCl₂(OH)* + HCl, and then of O–SnCl₂(OH)* + H₂O → O–SnCl(OH)₂* + HCl, and then of O–SnCl(OH)₂* + H₂O → O–Sn(OH)₃* + HCl. Its Sn atom is bonded to one O and one OH of the face's own", "molecules": ["SnCl₄, tin tetrachloride", "H₂O, water", "AlMe₃, trimethylaluminium (TMA)", "CH₄, methane"], "series": [{"series": "on α-cristobalite SiO₂(101) with 4.9 single silanols per nm²: first SnCl₄ binds at O–H and loses Cl as HCl; then H₂O replaces the grafted group's Cl with OH, releasing HCl (three times); and in this step MMe₃ binds at the grafted group's O–H and loses Me as CH₄", "what_changes": "the central atom M", "here": "Al (monomer)"}, {"series": "on α-cristobalite SiO₂(101) with 4.9 single silanols per nm², at a grafted M–OH: AlMe₃ monomer binds at O–H and loses Me as CH₄", "what_changes": "the hydroxide or amide that is grafted beneath", "here": "Sn(OH)₃"}], "method": {"slab": "The slab was cut from the bulk crystal, with two sheets of tetrahedra. Its lowest layers are held at the bulk's places, and their cut bonds are capped with H. Its top was annealed with the learned potential PET-MAD-S 1.6, and r²SCAN+rVV10 then chose among several forms. The cell has r²SCAN+rVV10's own lattice constants. For this record DFT relaxed all but the 40 held atoms of the slab's 118 (SnSi₃₂H₁₈O₆₇), in a periodic cell of 12.86 by 12.86 Å at 99° (1.63 nm²) that is 27.5 Å high. Any DFT that went into making the slab beforehand, as for its lattice constants, was done in our DFT code, another plane-wave PAW code.", "dft": "Plane-wave PAW DFT in VASP 6.6.1, with a cutoff of 500 eV, the Γ point alone, Gaussian smearing of 0.01 eV and a dipole correction. Each gas is one molecule in a box, at the same cutoff. The PAW datasets are VASP's Al, C_GW_new, H_GW, O_GW_new, Si and Sn_d, whose projectors are applied in real space on slabs. Structures were converged on r²SCAN+rVV10's own forces, to 0.03 eV/Å unless a doubt says otherwise, by our optimiser, in which a learned potential only chooses the next point. Each energy is then a single point from a fresh start, with its total moment held at a whole number. Where a closed shell on a slab had orbitals that polarise easily, or a narrow gap, a start with opposed moments was tried too, and a triplet if that won, if the gap was narrow or, in r²SCAN+rVV10, if one atom had filled and empty levels close together. A molecule with a small gap was tried at other total moments. Other methods began from r²SCAN+rVV10's moments, and on a slab kept an open shell's total. The lowest state is given, and that search can miss a lower one. The values in HSE06-D3(BJ), rev-vdW-DF2 and RPBE are such single points on r²SCAN+rVV10's structures, and not those methods' own minima or saddles. RPBE has no dispersion term, so can put a state that dispersion binds, as it does a large adsorbed molecule, far too high. Short launches in RPBE start each run, seed its spins, and print the charges of r²SCAN+rVV10's orbitals, which they then hold still. Their energies and forces, of which VASP can warn, aren't used.", "search": "Paths were searched with the potential PET-MAD (PET-MAD-S 1.6, learned from r²SCAN without spin), with D3(BJ) added. From 8 choices of reacting atoms it relaxed 278 poses with the bonds half made, tried to climb from 36 of them to saddles, and drove the bonds from 20 other starts, and found 51 paths, repeats included. The choices were of these sorts: at an OH bonded to one Sn, with that group's own hydrogen; at an OH bonded to one Sn, with the proton of a neighbour, an OH bonded to one Sn. A second learned potential made 169 further searches for saddles and relaxed 200 poses of the adsorbed gas. 10 of the lowest paths were then tried in DFT. The record gives one that runs downhill from the gas if there is one, and otherwise the lowest, preferring those without side reactions. Each saddle has a negative curvature in DFT, and was followed down on both sides. A lower path, or another reaction altogether, may exist. Any barrier between the gas and the path's start wasn't searched for in DFT.", "zero_point_terms": "They are harmonic, from the vibrations of 16 atoms at and around the reacting bonds, with all the others held. Each is for r²SCAN+rVV10's own states, and needn't suit a method whose value is between others. DFT's are from central differences of 0.03 Å, which soften the turning of an X–H, so that a free H₂'s or HF's reads up to about 200i cm⁻¹. "}, "known_errors": ["This sort of step missed our check against measurements. Against 4 measured apparent activation energies, of silanes with silica's OH and of water with Al–CH₃, with zero-point terms added, r²SCAN+rVV10 was off by 0.27 eV on average (31% of their mean size), and too low in 2. On the same structures the error was 0.26 eV (30%) in HSE06-D3(BJ), 0.28 eV (33%) in rev-vdW-DF2, 0.48 eV (56%) in RPBE. Of 5 differences over 0.3 eV between those cases, r²SCAN+rVV10 had the right sign in 3, and was off by 0.45 eV (55%) on average. One reference was measured in supercritical CO₂, and one is our slope through two measured rates. No barrier of a metal precursor, or on a nitride, was checked. As a rough test of energies, one molecule's ligand exchanges in r²SCAN+rVV10 released this share of a whole cycle's measured heat, which includes the film's condensation: 72% for Al₂O₃. These checks, and any counts of repeated searches, are from calculations in our DFT code, another code. On our DFT code's structures for 81 cases, VASP's barriers and energies differed from that code's by a mean 0.016 eV in r²SCAN+rVV10 (1.4% of their mean size), by 0.009 eV or less in HSE06-D3(BJ) and RPBE (under 1%), and by 0.031 eV in rev-vdW-DF2 (3%). In the 38 quickest of 64 cases that were repeated whole, r²SCAN+rVV10's values differed by a median 0.013 eV (1%). But three of those searches ended with another path or site, and had values up to fourfold, or 1.5 eV, apart.", "In 97 random steps of this kind, searched with one potential, a second search with twice the tries found a path more than 0.1 eV lower, or one with no barrier, in 16, where barriers averaged 0.9 eV. Three slower ones hadn't ended, and neither search can find a mechanism that wasn't among its routes.", "In our DFT code, a finer k-mesh moved barriers and reaction energies by under 0.01 eV on average (under 1%), and by 0.17 eV at most.", "Energies are electronic ones, extrapolated to no smearing, with no zero-point, thermal or entropy terms and no spin–orbit coupling. They hold for this slab and coverage, and the slab's size wasn't varied for this case."], "doubts": ["Some of these results are doubtful; see the notes after them."], "reacting_bonds": {"site_and_mechanism": "at an OH bonded to one Sn, with that group's own hydrogen", "bonds_to_form": ["H113–C124", "Al119–O111"], "bonds_to_break": ["O111–H113", "Al119–C124"]}, "outcome": "One saddle was found on the path.", "values": [{"quantity": "barrier", "definition": "The energy of the saddle less that of the adsorbed complex. The path itself starts 0.23 eV above the latter, and no barrier between those two was calculated.", "eV": {"r²SCAN+rVV10": 0.57, "HSE06-D3(BJ)": 0.61, "rev-vdW-DF2": 0.46, "RPBE": 0.19}, "agreement": "The slab's 3 methods with dispersion span 0.15 eV, or 26% of r²SCAN+rVV10's value.", "zero_point_term_to_add_eV": {"r²SCAN+rVV10": -0.09}}, {"quantity": "saddle's energy from the gas", "definition": "The energy of the saddle less that of the reactants apart. It's negative where the saddle lies below the gas's level.", "eV": {"r²SCAN+rVV10": -0.86, "HSE06-D3(BJ)": -0.75, "rev-vdW-DF2": -0.76, "RPBE": -0.05}, "agreement": "The slab's 3 methods with dispersion agree on the sign, and span 0.11 eV, or 13% of r²SCAN+rVV10's value. RPBE, without dispersion, has the same sign as r²SCAN+rVV10.", "zero_point_term_to_add_eV": {"r²SCAN+rVV10": -0.04}}, {"quantity": "reverse barrier", "definition": "The energy of the saddle less that of the path's end.", "eV": {"r²SCAN+rVV10": 1.92, "HSE06-D3(BJ)": 1.89, "rev-vdW-DF2": 1.85, "RPBE": 1.63}, "agreement": "The slab's 3 methods with dispersion span 0.07 eV, or 4% of r²SCAN+rVV10's value.", "zero_point_term_to_add_eV": {"r²SCAN+rVV10": -0.1}}, {"quantity": "adsorption energy", "definition": "The energy of the adsorbed complex less that of the reactants apart. It's negative where the gas binds, before it reacts. Only places near the reacting sites were searched.", "eV": {"r²SCAN+rVV10": -1.44, "HSE06-D3(BJ)": -1.35, "rev-vdW-DF2": -1.22, "RPBE": -0.25}, "agreement": "The slab's 3 methods with dispersion agree on the sign, and span 0.22 eV, or 15% of r²SCAN+rVV10's value. RPBE, without dispersion, has the same sign as r²SCAN+rVV10.", "zero_point_term_to_add_eV": {"r²SCAN+rVV10": 0.05}}, {"quantity": "reaction energy", "definition": "The energy of the products apart less that of the reactants apart. It's negative where the step releases energy. The surface after was relaxed from this path's end, and may not be in its lowest form.", "eV": {"r²SCAN+rVV10": -2.56, "HSE06-D3(BJ)": -2.42, "rev-vdW-DF2": -2.4, "RPBE": -1.88}, "agreement": "The slab's 3 methods with dispersion agree on the sign, and span 0.16 eV, or 6% of r²SCAN+rVV10's value. RPBE, without dispersion, has the same sign as r²SCAN+rVV10.", "zero_point_term_to_add_eV": {"r²SCAN+rVV10": 0.03}}, {"quantity": "reaction energy to the lowest product found", "definition": "The same equation's energy, to the lowest product of a separate search over sites and conformers, which a learned potential proposed and DFT relaxed. No path to that product was calculated. This case's series take this value. Its route or site, before it relaxed: at an OH on Sn, with the proton of a neighbour, an OH bonded to one Si and one Sn, with the protons on and beside the graft free to move. In it O103 is bonded to Si81 and Sn110; O104 is bonded to H115 and Si82; O111 is bonded to H113, Al119 and Sn110; H113 is bonded to O111; O114 is bonded to H116 and Sn110; H115 is bonded to O104; H116 is bonded to O114; O117 is bonded to H118, Al119 and Sn110; H118 is bonded to O117; Al119 is bonded to O111, O117, C124 and C128.", "eV": {"r²SCAN+rVV10": -3.54, "HSE06-D3(BJ)": -3.41, "rev-vdW-DF2": -3.31, "RPBE": -2.7}, "agreement": "The slab's 3 methods with dispersion agree on the sign, and span 0.23 eV, or 6% of r²SCAN+rVV10's value. RPBE, without dispersion, has the same sign as r²SCAN+rVV10."}, {"quantity": "reaction energy before anything leaves", "definition": "The energy of the path's end less that of the reactants apart.", "eV": {"r²SCAN+rVV10": -2.78, "HSE06-D3(BJ)": -2.64, "rev-vdW-DF2": -2.6, "RPBE": -1.68}, "agreement": "The slab's 3 methods with dispersion agree on the sign, and span 0.18 eV, or 6% of r²SCAN+rVV10's value. RPBE, without dispersion, has the same sign as r²SCAN+rVV10.", "zero_point_term_to_add_eV": {"r²SCAN+rVV10": 0.06}}, {"quantity": "desorption energy of what leaves", "definition": "The energy of the products apart less that of the path's end. It includes the surface's relaxation afterwards, and no barrier to it was searched for.", "eV": {"r²SCAN+rVV10": 0.23, "HSE06-D3(BJ)": 0.22, "rev-vdW-DF2": 0.2, "RPBE": -0.2}, "agreement": "The slab's 3 methods with dispersion agree on the sign, and span 0.03 eV, or 13% of r²SCAN+rVV10's value. RPBE, without dispersion, has the opposite sign to r²SCAN+rVV10.", "zero_point_term_to_add_eV": {"r²SCAN+rVV10": -0.03}}], "rate_constants": {"about": "log₁₀ of rates in s⁻¹ over one saddle at one site, by harmonic transition-state theory. Each takes its method's energies, and r²SCAN+rVV10's quantum vibrations of the atoms that the zero-point terms cover, with those under 50 cm⁻¹ raised to that. The spread is that of the methods with dispersion. It isn't the whole error, since tunnelling, other paths, anharmonic motion and the other atoms' entropy are left out. None is given where a barrier is too low for the theory, or from a molecule that the method binds by under 3kT. They haven't been checked against measurements, and aren't rates of growth or etching.", "tables": [{"of": "From the adsorbed complex over the saddle. The molecule can desorb instead, so this doesn't rank gases by how readily they react.", "rates": [{"celsius": 100, "log10_per_second": {"r²SCAN+rVV10": 5.9, "HSE06-D3(BJ)": 5.5, "rev-vdW-DF2": 7.4, "RPBE": 11.0}, "spread_in_decades": 1.9}, {"celsius": 200, "log10_per_second": {"r²SCAN+rVV10": 7.3, "HSE06-D3(BJ)": 6.9, "rev-vdW-DF2": 8.4, "RPBE": 11.3}, "spread_in_decades": 1.5}, {"celsius": 300, "log10_per_second": {"r²SCAN+rVV10": 8.1, "HSE06-D3(BJ)": 7.9, "rev-vdW-DF2": 9.1, "RPBE": 11.5}, "spread_in_decades": 1.2}, {"celsius": 400, "log10_per_second": {"r²SCAN+rVV10": 8.8, "HSE06-D3(BJ)": 8.5, "rev-vdW-DF2": 9.6, "RPBE": 11.6}, "spread_in_decades": 1.1}]}, {"of": "Backwards from the path's end over the saddle. The molecule can desorb instead, so this doesn't rank gases by how readily they react.", "rates": [{"celsius": 100, "log10_per_second": {"r²SCAN+rVV10": -13.8, "HSE06-D3(BJ)": -13.4, "rev-vdW-DF2": -12.8, "RPBE": null}, "spread_in_decades": 1.0}, {"celsius": 200, "log10_per_second": {"r²SCAN+rVV10": -8.7, "HSE06-D3(BJ)": -8.4, "rev-vdW-DF2": -7.9, "RPBE": null}, "spread_in_decades": 0.8}, {"celsius": 300, "log10_per_second": {"r²SCAN+rVV10": -5.3, "HSE06-D3(BJ)": -5.1, "rev-vdW-DF2": -4.7, "RPBE": null}, "spread_in_decades": 0.6}, {"celsius": 400, "log10_per_second": {"r²SCAN+rVV10": -3.0, "HSE06-D3(BJ)": -2.8, "rev-vdW-DF2": null, "RPBE": null}}]}]}, "notes": ["Al119–C124 parted between intermediate 1 and the path's end, along a rough scan that rose by 0.01 eV at most and stayed below the highest saddle.", "Where two minima follow each other on the path, the saddle between them wasn't located. They can differ in conformation or in bonding.", "In the search for the lowest product the protons around the graft could move. So its bridging O usually keeps an H, with a neighbouring group having lost one instead, and the graft can gain a further bond to the surface. The equation shows neither.", "HSE06-D3(BJ)'s exact exchange is on VASP's coarser grid (PRECFOCK = Fast). "], "states": {"about": "All of these are r²SCAN+rVV10's, unless a key names another method. An atom's number is its place in the cell, and a bonded neighbour is any atom within about 1.3 times the sum of the covalent radii, which at a saddle can be a mere contact. Energies count from the surface before the step, with any arriving gas far away. An imaginary wavenumber is from DFT's curvature along a direction that the optimiser's model gave, so its size is roughly a lower limit. Stiff vibrations are the harmonic ones above 1300 cm⁻¹, of the atoms around the reacting bonds alone. A slab's gap and edges are those of the whole thin slab at its k-points, surface states and underside included, so they aren't the material's own. Where a molecule has no bound empty level, its LUMO is a state of its box. The dipole is the whole cell's, and is positive where its positive end is on top. Bader's charges are from VASP's smooth valence density, in basins that critic2 found, and in tests lay up to 0.23 e from those of our DFT code (about 6% of Si's, and 10% of H's). ", "in_order": [{"state": "the surface before the step", "is": "a minimum", "lengths_Å": {"O111–H113": 0.97}, "stiff_vibrations_per_cm": [3759], "bonded_neighbours_Å": {"O111": "H113 0.97, Sn110 1.99", "H113": "O111 0.97"}, "bader_charges_e": {"O111": -1.26, "H113": 0.65}, "gap_eV": {"r²SCAN+rVV10": 4.95, "HSE06-D3(BJ)": 6.18}, "band_edges_from_the_vacuum_eV": {"r²SCAN+rVV10": {"highest_filled": -7.86, "lowest_empty": -2.91}, "HSE06-D3(BJ)": {"highest_filled": -8.82, "lowest_empty": -2.64}}, "dipole_e_Å": 0.1}, {"state": "the arriving gas", "is": "a molecule of AlC₃H₉", "lengths_Å": {"Al119–C124": 1.95}, "bonded_neighbours_Å": {"Al119": "C124 1.95, C120 1.95, C128 1.95", "C124": "H125 1.09, H126 1.10, H127 1.10, Al119 1.95"}, "bader_charges_e": {"Al119": 2.25, "C124": -0.66}, "homo_lumo_gap_eV": {"r²SCAN+rVV10": 5.73, "HSE06-D3(BJ)": 6.39}}, {"state": "the adsorbed complex", "is": "a minimum off the path, the lowest that was found with the gas whole, which may lie at another site", "energy_eV": -1.44, "lengths_Å": {"Al119–C124": 1.97, "Al119–O117": 1.92, "Al119–H118": 2.48}, "bonded_neighbours_Å": {"O117": "H118 0.97, Al119 1.92, Sn110 2.06", "H118": "O117 0.97", "Al119": "O117 1.92, C124 1.97, C128 1.98, C120 2.00", "C124": "H126 1.10, H127 1.10, H125 1.10, Al119 1.97"}, "bader_charges_e": {"O117": -1.38, "H118": 0.65, "Al119": 2.31, "C124": -0.67, "sum over the atoms from the gas": 0.04}, "gap_eV": {"r²SCAN+rVV10": 2.99, "HSE06-D3(BJ)": 3.89}, "dipole_e_Å": -0.24, "other_bonds_since_the_reactants": "O117–Al119 formed"}, {"state": "the path's start", "is": "a minimum", "energy_eV": -1.21, "lengths_Å": {"H113–C124": 2.19, "Al119–O111": 3.47, "O111–H113": 0.98, "Al119–C124": 2.0}, "other_bonds_since_the_reactants": "O117–Al119 formed"}, {"state": "the saddle", "is": "a saddle", "energy_eV": -0.86, "lengths_Å": {"H113–C124": 1.38, "Al119–O111": 3.07, "O111–H113": 1.26, "Al119–C124": 2.12}, "angles_deg": {"O111–H113–C124": 163, "Al119–C124–H113": 72, "H113–O111–Al119": 34, "C124–Al119–O111": 57}, "imaginary_wavenumber_per_cm": 1016, "bonded_neighbours_Å": {"O111": "Sn110 1.92", "H113": "C124 1.38", "Al119": "O117 1.87, C120 1.95, C128 1.96, C124 2.12", "C124": "H127 1.09, H126 1.10, H125 1.10, H113 1.38, Al119 2.12"}, "bader_charges_e": {"O111": -1.19, "H113": 0.45, "Al119": 2.33, "C124": -0.59}, "gap_eV": {"r²SCAN+rVV10": 3.4, "HSE06-D3(BJ)": 4.36}, "dipole_e_Å": -0.08, "other_bonds_since_the_reactants": "O117–Al119 formed"}, {"state": "intermediate 1", "is": "a minimum", "energy_eV": -1.26, "lengths_Å": {"H113–C124": 1.11, "Al119–O111": 3.25, "O111–H113": 2.14, "Al119–C124": 2.55}, "other_bonds_since_the_reactants": "O117–Al119 formed"}, {"state": "the path's end", "is": "a minimum", "energy_eV": -2.78, "lengths_Å": {"H113–C124": 1.09, "Al119–O111": 1.82, "O111–H113": 2.93, "Al119–C124": 3.65}, "bonded_neighbours_Å": {"O111": "Al119 1.82, Sn110 1.94", "H113": "C124 1.09", "Al119": "O111 1.82, O117 1.92, C120 1.95, C128 1.96", "C124": "H126 1.09, H125 1.09, H113 1.09, H127 1.09"}, "bader_charges_e": {"O111": -1.35, "H113": 0.02, "Al119": 2.35, "C124": 0.02}, "gap_eV": {"r²SCAN+rVV10": 3.03, "HSE06-D3(BJ)": 3.95}, "dipole_e_Å": 0.01, "other_bonds_since_the_reactants": "O117–Al119 formed"}, {"state": "the surface after the step", "is": "a minimum", "lengths_Å": {"Al119–O111": 1.82}, "bonded_neighbours_Å": {"O111": "Al119 1.82, Sn110 1.94", "Al119": "O111 1.82, O117 1.92, C120 1.95, C128 1.96"}, "bader_charges_e": {"O111": -1.35, "Al119": 2.35}, "gap_eV": {"r²SCAN+rVV10": 3.03, "HSE06-D3(BJ)": 3.96}, "band_edges_from_the_vacuum_eV": {"r²SCAN+rVV10": {"highest_filled": -6.04, "lowest_empty": -3.0}, "HSE06-D3(BJ)": {"highest_filled": -6.66, "lowest_empty": -2.7}}, "dipole_e_Å": 0.0, "other_bonds_since_the_reactants": "O117–Al119 formed"}, {"state": "the leaving gas", "is": "a molecule of CH₄", "lengths_Å": {"H113–C124": 1.09}, "bonded_neighbours_Å": {"H113": "C124 1.09", "C124": "H126 1.09, H113 1.09, H125 1.09, H127 1.09"}, "bader_charges_e": {"H113": -0.01, "C124": 0.06}, "homo_lumo_gap_eV": {"r²SCAN+rVV10": 9.67, "HSE06-D3(BJ)": 10.15}}]}, "structures": {"about": "Positions in Å of the reacting groups and the atoms that hold them, with the vacuum along +z. The slab is periodic in its plane, so two bonded atoms may be printed a cell apart. The minima and saddles are r²SCAN+rVV10's.", "the path's start": "Sn110 2.69 11.30 15.24; O111 3.67 9.62 15.50; H113 3.09 9.01 16.01; O117 1.44 11.06 16.81; Al119 1.00 9.39 17.70; C120 2.45 9.22 19.03; H121 2.48 10.07 19.72; H122 3.45 9.14 18.58; H123 2.33 8.32 19.65; C124 1.09 8.13 16.14; H125 0.29 7.41 16.34; H126 1.98 7.50 15.98; H127 0.83 8.57 15.17; C128 -0.83 9.74 18.34; H129 -1.22 8.90 18.93; H130 -0.89 10.62 19.00; H131 -1.53 9.90 17.52", "the saddle": "Sn110 2.67 11.09 15.19; O111 3.68 9.49 15.47; H113 2.94 8.58 15.94; O117 1.23 10.40 16.50; Al119 1.44 8.81 17.46; C120 2.68 9.19 18.92; H121 2.22 9.83 19.69; H122 3.58 9.70 18.58; H123 3.01 8.28 19.43; C124 2.28 7.38 16.15; H125 2.09 6.75 17.03; H126 3.22 6.95 15.76; H127 1.50 7.17 15.41; C128 -0.40 8.18 17.71; H129 -0.43 7.22 18.24; H130 -1.00 8.87 18.30; H131 -0.93 8.02 16.76", "the path's end": "Sn110 2.77 11.15 15.14; O111 3.32 9.32 15.49; H113 4.06 6.50 15.77; O117 1.69 10.68 16.87; Al119 2.14 8.82 16.79; C120 3.02 8.28 18.44; H121 3.75 9.02 18.79; H122 3.56 7.34 18.33; H123 2.30 8.13 19.26; C124 3.44 5.65 15.51; H125 2.77 5.42 16.35; H126 4.07 4.79 15.31; H127 2.84 5.87 14.63; C128 0.51 7.96 16.12; H129 0.66 6.91 15.85; H130 -0.28 7.97 16.88; H131 0.11 8.45 15.23"}, "notes_on_the_results": {"doubts": ["The prepared hydroxide is metastable. "]}, "run_times": ["search for the lowest product with the learned potential PET-MAD and D3(BJ), 5 runs (117 to 131 atoms): 303 to 492 s each on 16 vCPUs (AMD EPYC, Intel Xeon).", "first guesses at the step's saddles with the learned potential PET-MAD and D3(BJ), 5 runs (117 to 131 atoms): 359 to 671 s each on 16 vCPUs (AMD EPYC, Intel Xeon).", "relaxations with a learned potential, and not DFT, 6 runs (115 to 131 atoms): 22 to 103 s each on one shared H100.", "checks of the proposed structures with the learned potential PET-MAD and D3(BJ), 6 runs (117 to 131 atoms): 37 to 491 s each on 8 vCPUs (AMD EPYC).", "r²SCAN+rVV10 relaxation in VASP, with the learned potential PET-MAD choosing the steps, 32 runs (112 to 131 atoms): 255 to 953 s each on 32 vCPUs (AMD EPYC, Intel Xeon).", "r²SCAN+rVV10 single point in VASP, after a rough start in RPBE, 36 runs (112 to 131 atoms): 184 to 1,019 s each on 32 vCPUs (AMD EPYC, Intel Xeon).", "r²SCAN+rVV10 relaxation of a molecule in VASP, with the learned potential PET-MAD choosing the steps, 5 runs (3 to 13 atoms): 77 to 1,055 s each on 8 vCPUs (AMD EPYC, Intel Xeon).", "r²SCAN+rVV10 single point of a molecule in VASP, after a rough start in RPBE, 5 runs (3 to 13 atoms): 86 to 161 s each on 8 vCPUs (AMD EPYC, Intel Xeon).", "search for the step's paths with the learned potential PET-MAD and D3(BJ) (131 atoms): 6,396 s on 16 vCPUs (Intel Xeon).", "searches for saddles and their ends with a learned potential, and not DFT, 3 runs (131 atoms): 67 to 377 s each on one shared H100.", "turning groups about their bonds, with no energies: 4 s on 4 vCPUs (AMD EPYC).", "r²SCAN+rVV10 search for saddles and their ends in VASP, with the learned potential PET-MAD choosing the steps (131 atoms): 22,915 s on 32 vCPUs (AMD EPYC).", "relaxations with the learned potential PET-MAD and D3(BJ), 2 runs (126 atoms): 141 to 150 s each on 16 vCPUs (Intel Xeon).", "rev-vdW-DF2 single point in VASP, after a rough start in RPBE, 6 runs (118 to 131 atoms): 279 to 502 s each on 16 vCPUs (AMD EPYC, Intel Xeon).", "RPBE single point in VASP, after a rough start in RPBE, 6 runs (118 to 131 atoms): 224 to 313 s each on 16 vCPUs (AMD EPYC, Intel Xeon).", "HSE06-D3(BJ) single point in VASP, after a rough start in RPBE, 6 runs (118 to 131 atoms): 377 to 949 s each on 32 vCPUs (AMD EPYC, Intel Xeon).", "rev-vdW-DF2 single point of a molecule in VASP, after a rough start in RPBE, 2 runs (5 to 13 atoms): 28 to 67 s each on 8 vCPUs (AMD EPYC).", "RPBE single point of a molecule in VASP, after a rough start in RPBE, 2 runs (5 to 13 atoms): 16 to 40 s each on 8 vCPUs (AMD EPYC).", "HSE06-D3(BJ) single point of a molecule in VASP, after a rough start in RPBE, 2 runs (5 to 13 atoms): 25 to 89 s each on 8 vCPUs (AMD EPYC).", "r²SCAN+rVV10 force constants by finite differences in VASP, 5 runs (118 to 131 atoms): 1,644 to 31,610 s each on 32 vCPUs (AMD EPYC, Intel Xeon).", "r²SCAN+rVV10 force constants by finite differences in VASP, 2 runs (5 to 13 atoms): 495 to 3,906 s each on 8 vCPUs (AMD EPYC)."]}